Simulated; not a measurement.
{"formula": "CaMn2AsO4", "space_group": "C2", "property": "effective masses", "method": {"name": "r²SCAN+U without spin–orbit coupling or phonons, as the bare bands' conductivity masses, averaged over each edge's carriers at 300 K", "program": "The DFT code and BoltzTraP2 26.3.1", "known_error": "We have no test on magnets, whose masses depend strongly on the functional and the U."}, "notes": ["A carrier's mass is the harmonic mean over directions.", "The distance to the next band is the least at one k-point, among the states within 0.1 eV of the edge.", "The moments are held in their order, which a real crystal may have lost at 300 K. Another order, even of nearly the same energy, can halve or double a heavy mass.", "These masses can depend strongly on the U, and with the same U two codes differed by a quarter in one of our tests. Real carriers in such a crystal may hop as small polarons, which are left out.", "The remaining notes are on the crystal's structure and ground state.", "In our tests on oxides, the gap in r²SCAN with a U missed measured ones by 0.5 eV on average, and was about as often too wide as too narrow.", "r²SCAN+U can choose the wrong magnetic order, or give one to a crystal that really has none."], "structure": {"cell": {"a": 8.593, "b": 9.77, "c": 6.273, "beta": 124.76}, "sites": [["Ca", "4c", 0.2481, 0, 0.2799], ["Mn", "4c", 0.015, 0.7102, 0.2649], ["Mn", "4c", 0.1924, 0.4115, 0.1615], ["As", "4c", 0.0659, 0.2069, 0.7438], ["O", "4c", 0.0206, 0.4953, 0.2598], ["O", "4c", 0.0864, 0.0256, 0.8149], ["O", "4c", 0.196, 0.7312, 0.6669], ["O", "4c", 0.1983, 0.7614, 0.1526]], "relaxed_in": "r²SCAN+U (U = 1.7 eV on Mn)", "starting_structure": "a calculated one from the Alexandria database"}, "values": {"electron_mass_mₑ": 0.9, "electron_masses_by_direction_mₑ": {"along a": 0.72, "normal to the ab plane": 0.8, "along b": 1.5}, "electron_density_of_states_mass_mₑ": 1.4, "effective_density_of_conduction_states_at_300_K_per_cm3": 4.2e+19, "distance_to_the_next_conduction_band_of_its_spin_eV": 0.28, "hole_mass_mₑ": 1.4, "hole_masses_by_direction_mₑ": {"at 7° from a": 0.87, "along b": 1.7, "at 7° from the normal to the ab plane": 2.5}, "hole_density_of_states_mass_mₑ": 1.4, "effective_density_of_valence_states_at_300_K_per_cm3": 4e+19, "distance_to_the_next_valence_band_of_its_spin_eV": 0.13}, "ground_state": {"method": "r²SCAN+U", "program": "dft", "energy_above_hull_meV_per_atom": 163, "magnetic_order": "antiferromagnetic"}, "notes_on_the_results": {"notes": ["The magnetic cell is twice as large as the crystal's primitive cell. That folds the bands, so the next band can be the same one, brought from another wavevector.", "The remaining notes are on the crystal's structure and ground state.", "The crystal's relaxation began in space group C2/c with 16 atoms in the primitive cell, and didn't keep that symmetry."]}, "run_times": {"this_property": ["r²SCAN+U single point with band energies (32 atoms, 96 k-points, bands at 39 k-points, spin-polarised): 5.0 min on 4 vCPUs (Intel Xeon).", "r²SCAN+U single point with band energies, 4 runs (32 atoms, 96 k-points, spin-polarised): from 6.0 min to 8.0 min (both of those: bands at 320 k-points) on 16 vCPUs (Intel Xeon), summing to 28 min.", "BoltzTraP2, band interpolation and Boltzmann transport (32 atoms, 8 bands, 529 irreducible k-points): 8 s on 4 vCPUs (Intel Xeon).", "Together these used 7.8 vCPU-hours."]}}